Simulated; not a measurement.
{"formula": "LaFeCo3B", "space_group": "P6/mmm", "property": "electric field gradients and quadrupole couplings", "method": {"name": "r²SCAN", "program": "dft", "known_error": "In our tests on 74 crystals, none a known magnet or with a U, 83 quadrupole couplings lay typically 10% from the measured ones, but small ones can be far off, and in four salts with nearly degenerate d orbitals Fe's Mössbauer splittings were mostly 1.6 to 3 times too large."}, "notes": ["The gradients are for atoms at rest. Vzz is the tensor's principal value of largest size. A coupling is the size of eQVzz/h, for the isotope's tabulated quadrupole moment Q (Stone, IAEA, INDC(NDS)-0833, 2021). A site's number counts its element's sites in the structure's order.", "The gradients are those of the magnetic state, whose order, uneven filling of the orbitals or slight distortion can give a site a gradient or an asymmetry that the structure's symmetry forbids. Where it makes a site's atoms differ, the largest is given. An NQR line leaves out the hyperfine field of that order, which would split it.", "The remaining notes are on the crystal's structure and ground state.", "r²SCAN puts the magnetic metals Cr, Fe and Co too low in energy beside many of their compounds, so one that has been made can seem unstable, most of all where that element is among its competing phases.", "r²SCAN can give a metal moments that are too large, or that the real one lacks, and can choose the wrong order."], "caution": "Some of these results are doubtful; see the notes after them.", "structure": {"cell": {"a": 5.177, "c": 6.761}, "sites": [["La", "1a", 0, 0, 0], ["La", "1b", 0, 0, 0.5], ["Fe", "2c", "1/3", "2/3", 0], ["Co", "6i", 0.5, 0, 0.2904], ["B", "2d", "1/3", "2/3", 0.5]], "relaxed_in": "r²SCAN", "starting_structure": "a guess, made by putting other elements into another crystal's structure, and relaxing or resizing it with learned potentials"}, "values": {"sites": {"La1": {"Vzz_1e21_V_per_m2": 12.2, "asymmetry": 0.0, "isotope": "139La", "quadrupole_coupling_size_MHz": 60.6, "highest_NQR_line_MHz": 13.0}, "La2": {"Vzz_1e21_V_per_m2": 31.5, "asymmetry": 0.0, "isotope": "139La", "quadrupole_coupling_size_MHz": 157, "highest_NQR_line_MHz": 33.6}, "Fe": {"Vzz_1e21_V_per_m2": -9.11, "asymmetry": 0.0}, "Co": {"Vzz_1e21_V_per_m2": 1.87, "asymmetry": 0.74, "isotope": "59Co", "quadrupole_coupling_size_MHz": 19.0, "highest_NQR_line_MHz": 3.82}, "B": {"Vzz_1e21_V_per_m2": -0.31, "asymmetry": 0.0, "Vzz_axis": "along c", "isotope": "11B", "quadrupole_coupling_size_MHz": 0.307, "highest_NQR_line_MHz": 0.154}}}, "ground_state": {"method": "r²SCAN", "program": "dft", "energy_above_hull_meV_per_atom": 138, "magnetic_order": "ferromagnetic", "kind_of_order_is_decided_in_this_method": false}, "notes_on_the_results": {"notes": ["By Löwdin's projections, B's p orbital along the axis of Vzz holds 1.00 electrons, and the two across it 0.90 each on average. These counts move charge from anions to cations, so they compare only between sites with like neighbours, and to about 0.03 electron. In our tests an imbalance of under 0.2 electron followed the gradient poorly.", "At La1, La2, Fe and Co, a coarser mesh of k-points may change the gradient by up to a quarter, or by 0.04 × 10²¹ V/m² where it is small.", "The remaining notes are on the crystal's structure and ground state.", "The magnetic order is undecided, since the lowest states are too close to rank with confidence."]}, "run_times": {"this_property": ["r²SCAN single point with electric field gradients, 2 runs (12 atoms, spin-polarised): 21 s (800 k-points) and 34 s (1,440 k-points) on 16 vCPUs (AMD EPYC).", "r²SCAN single point (12 atoms, 800 k-points, spin-polarised): 28 s on 16 vCPUs (AMD EPYC).", "Together these used 22 vCPU-minutes."]}}